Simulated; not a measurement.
{"formula": "SrAg2Au10", "space_group": "Fmmm", "property": "relaxed structure and formation energy", "method": {"name": "r²SCAN", "program": "dft", "known_error": "On alloys and other crystals with few anions or none in our tests, it missed measured formation enthalpies by 0.05 eV per atom and volumes by 1.5% on average. Its competing phases and elements may have used any of our builds. Put on one zero, their energies agreed within 0.13 meV per atom in nine of ten, but about one magnetic run in fifty ended in another state."}, "notes": ["A learned potential took the relaxation's first steps, and DFT finished it. No distortion of lower symmetry was looked for, except any that an order of spins or orbitals brings, so the crystal may be unstable against one.", "The values with spin–orbit coupling rest on a further run, with no atom moved. All the others leave it out.", "The hull is built from a list of measured and predicted phases of these elements, in the same method. Most of those were relaxed by a learned potential and then loosely by DFT, which in a few left the potential's cell as it was.", "In our tests the cohesive energies of 22 transition metals missed by 0.4 eV per atom on average, and a compound carries its elements' errors in proportion.", "The states at the Fermi level are averaged over about 0.1 eV.", "A label such as Au1 counts that element's sites, in the structure's order.", "The formation energy is relative to fcc Sr (ferromagnetic in r²SCAN, unlike the real metal; the moments lower that metal by about 8 meV per Sr atom), fcc Ag and fcc Au.", "Our list of phases has no other structure of this formula, so none was compared."], "values": {"formation_energy_eV_per_atom": -0.206, "energy_above_hull_meV_per_atom": 50, "cohesive_energy_eV_per_atom": 3.42, "band_gap_eV": 0.0, "states_at_fermi_level_per_eV_per_atom": 0.22, "unenhanced_sommerfeld_coefficient_mJ_per_K2_per_mol_of_atoms": 0.52, "density_g_per_cm3": 15.01, "volume_Å3_per_atom": 19.34, "magnetic_order": "none", "formation_energy_with_spin_orbit_eV_per_atom": -0.198, "band_gap_with_spin_orbit_eV": 0.0, "states_at_fermi_level_with_spin_orbit_per_eV_per_atom": 0.23, "dimensions_of_bonding": 3, "is_polar": false, "nearest_neighbours_Å": {"Ag–Au": 2.76, "Au–Au": 2.78, "Sr–Au": 3.3}, "neighbours": {"Sr": "16 Au (4 at 3.30, 8 at 3.48 and 4 at 3.63 Å) and 4 Ag at 3.62 Å", "Ag": "8 Au (4 at 2.76 and 4 at 2.89 Å), 2 Ag at 2.82 Å and 2 Sr at 3.62 Å [icosahedron]", "Au1": "10 Au (4 at 2.78, 2 at 2.82 and 4 at 2.92 Å) and 2 Sr at 3.63 Å [icosahedron]", "Au2": "2 Ag at 2.76 Å, 8 Au at 2.78 to 3.08 Å and 2 Sr at 3.48 Å [distorted icosahedron]", "Au3": "11 Au at 2.85 to 3.49 Å, 2 Ag at 2.89 Å and 1 Sr at 3.30 Å"}, "lowest_mixture_of_other_formulas": [{"formula": "SrAu5", "space_group": "P6/mmm", "share_of_atoms": 0.462, "formation_energy_eV_per_atom": -0.482, "structure_is_from": "the Materials Project"}, {"formula": "AgAu3", "space_group": "Pm-3m", "share_of_atoms": 0.41, "formation_energy_eV_per_atom": -0.06, "structure_is_from": "the Materials Project"}, {"formula": "Ag2Au3", "space_group": "P4/m", "share_of_atoms": 0.128, "formation_energy_eV_per_atom": -0.071, "structure_is_from": "OQMD"}], "energy_above_that_mixture_meV_per_atom": 50}, "structure": {"cell": {"a": 5.634, "b": 13.33, "c": 13.389}, "sites": [["Sr", "4a", 0, 0, 0], ["Ag", "8e", 0.25, 0.25, 0], ["Au", "8d", 0.25, 0, 0.25], ["Au", "16m", 0, 0.1092, 0.3921], ["Au", "16m", 0, 0.1759, 0.1732]], "relaxed_in": "r²SCAN", "before_relaxation": {"source": "a calculated one from the Alexandria database", "space_group": "Fmmm", "cell": {"a": 5.613, "b": 13.561, "c": 13.608}, "sites": [["Sr", "4a", 0, 0, 0], ["Ag", "8e", 0.25, 0.25, 0], ["Au", "8d", 0.25, 0, 0.25], ["Au", "16m", 0, 0.1087, 0.3925], ["Au", "16m", 0, 0.1766, 0.174]]}}, "notes_on_the_results": {"notes": ["No lower state came from starting with parallel spins."]}, "run_times": {"relaxation_and_ground_state": ["The learned potential PET-MAD, first guess at the structure, which DFT may not use (13 atoms): 15 s on 4 vCPUs (Intel Xeon).", "r²SCAN single point, 2 runs (13 atoms): 10 s (32 k-points, spin-polarised) and 32 s (160 k-points, light settings) on 4 vCPUs.", "r²SCAN single point, 3 runs (13 atoms): from 8 s (160 k-points, spin-polarised, light settings) to 19 s (360 k-points) on 16 vCPUs (Intel Xeon), summing to 40 s.", "r²SCAN relaxation (13 atoms, 160 k-points, 5 steps): 11 s on 16 vCPUs (Intel Xeon).", "r²SCAN single point with band energies (13 atoms, 180 k-points, bands at 160 k-points): 24 s on 16 vCPUs (Intel Xeon).", "r²SCAN single point with density of states (13 atoms, 81 k-points, 648-point k-mesh for the density of states): 13 s on 16 vCPUs (Intel Xeon).", "r²SCAN+SOC single point with density of states (13 atoms, 81 k-points, 648-point k-mesh for the density of states): 41 s on 16 vCPUs (Intel Xeon).", "Together these used 38 vCPU-minutes."]}}